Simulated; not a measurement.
{"formula": "Ce2Th3O9", "space_group": "I-4m2", "property": "electric field gradients and quadrupole couplings", "method": {"name": "r²SCAN+U (U = 1 eV on Ce)", "program": "dft", "known_error": "In our tests on 74 crystals, none a known magnet or with a U, 83 quadrupole couplings lay typically 10% from the measured ones, but small ones can be far off, and in four salts with nearly degenerate d orbitals Fe's Mössbauer splittings were mostly 1.6 to 3 times too large."}, "notes": ["The gradients are for atoms at rest. Vzz is the tensor's principal value of largest size. A coupling is the size of eQVzz/h, for the isotope's tabulated quadrupole moment Q (Stone, IAEA, INDC(NDS)-0833, 2021). A site's number counts its element's sites in the structure's order.", "Spin–orbit coupling is left out, which can move the gradients at and beside Ce and Th. In our tests it moved some heavy elements' by next to nothing, and Bi's in Bi₂Se₃ by over half.", "We haven't compared a gradient at Th1 and Th2 with measurement, so the known error doesn't cover it.", "The gradients are those of the magnetic state, whose order, uneven filling of the orbitals or slight distortion can give a site a gradient or an asymmetry that the structure's symmetry forbids. Where it makes a site's atoms differ, the largest is given. An NQR line leaves out the hyperfine field of that order, which would split it.", "The remaining notes are on the crystal's structure and ground state.", "In our tests on UO₂, CeO₂ and CeF₃, the gap in r²SCAN+U was about 1 to 3 eV too narrow (against the measured gaps in Chen and Kaltsoyannis, J. Phys. Chem. C 126, 11426, 2022; Lukens et al., Chemical Science, 2023; and Itoh et al., Journal of Luminescence, 2009).", "r²SCAN+U can choose the wrong magnetic order, or give one to a crystal that really has none."], "caution": "The crystal's structure or ground state is in some doubt; see the notes after the results.", "values": {"sites": {"Ce": {"Vzz_1e21_V_per_m2": null}, "Th1": {"Vzz_1e21_V_per_m2": 2.05, "asymmetry": 0.01, "isotope": "229Th", "quadrupole_coupling_size_MHz": 154, "highest_NQR_line_MHz": 46.2}, "Th2": {"Vzz_1e21_V_per_m2": -9.94, "asymmetry": 0.38, "isotope": "229Th", "quadrupole_coupling_size_MHz": 748, "highest_NQR_line_MHz": 219}, "O1": {"Vzz_1e21_V_per_m2": -2.52, "asymmetry": 0.0, "Vzz_axis": "along c", "isotope": "17O", "quadrupole_coupling_size_MHz": 1.56, "highest_NQR_line_MHz": 0.467}, "O2": {"Vzz_1e21_V_per_m2": 0.7, "asymmetry": 0.46, "Vzz_axis": "at right angles to c", "isotope": "17O", "quadrupole_coupling_size_MHz": 0.433, "highest_NQR_line_MHz": 0.125}, "O3": {"Vzz_1e21_V_per_m2": 1.21, "asymmetry": 0.35, "Vzz_axis": "at right angles to c", "isotope": "17O", "quadrupole_coupling_size_MHz": 0.746, "highest_NQR_line_MHz": 0.219}, "O4": {"Vzz_1e21_V_per_m2": -0.67, "asymmetry": 0.43, "Vzz_axis": "at right angles to c", "isotope": "17O", "quadrupole_coupling_size_MHz": 0.416, "highest_NQR_line_MHz": 0.121}, "O5": {"Vzz_1e21_V_per_m2": 0.95, "asymmetry": 0.7, "Vzz_axis": "along c", "isotope": "17O", "quadrupole_coupling_size_MHz": 0.59, "highest_NQR_line_MHz": 0.164}}}, "structure": {"cell": {"a": 3.965, "c": 28.11}, "sites": [["Ce", "4e", 0, 0, 0.1951], ["Th", "2a", 0, 0, 0], ["Th", "4e", 0, 0, 0.4002], ["O", "2c", 0, 0.5, 0.25], ["O", "4f", 0, 0.5, 0.0469], ["O", "4f", 0, 0.5, 0.1449], ["O", "4f", 0, 0.5, 0.5529], ["O", "4f", 0, 0.5, 0.6548]], "relaxed_in": "r²SCAN+U (U = 1 eV on Ce)", "starting_structure": "a calculated one from the Alexandria database"}, "ground_state": {"method": "r²SCAN+U", "program": "dft", "energy_above_hull_meV_per_atom": 45, "magnetic_order": "ferromagnetic", "kind_of_order_is_decided_in_this_method": false}, "notes_on_the_results": {"notes": ["In 10²¹ V/m², Vzz comes out as −10.5 (asymmetry 0.77) at Ce. That isn't given as a value, since the f shell may be partly filled, and this calculation can't be relied on for which of its orbitals are filled.", "By Löwdin's projections, O1's p orbital along the axis of Vzz holds 1.68 electrons, and the two across it 1.65 each on average; O3's p orbital along the axis of Vzz holds 1.63 electrons, and the two across it 1.63 each on average; O5's p orbital along the axis of Vzz holds 1.63 electrons, and the two across it 1.63 each on average. These counts move charge from anions to cations, so they compare only between sites with like neighbours, and to about 0.03 electron. In our tests an imbalance of under 0.2 electron followed the gradient poorly.", "The remaining notes are on the crystal's structure and ground state.", "The magnetic order is undecided, since the lowest states are too close to rank with confidence.", "The electrons with a U may settle in several states, and this is the lowest that a search found in this cell."]}, "run_times": {"this_property": ["r²SCAN+U single point with electric field gradients (14 atoms, 192 k-points, spin-polarised): 2.7 min on 16 vCPUs (Intel Xeon).", "r²SCAN+U single point (14 atoms, 192 k-points, spin-polarised): 1.7 min on 16 vCPUs (Intel Xeon).", "Together these used 70 vCPU-minutes."]}}